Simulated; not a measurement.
{"fragment": "CoCl", "formula": "CoCl", "covered_by": "H*, 12 in the cell, or 10.8 a nm²", "face": "CoSi₂(111)", "about": "Part of a network of reactions for the thermal atomic layer deposition of CoSi2 on itself. The slab was cut from the crystal at rev-vdW-DF2's lattice (a = 5.349 Å), and is 10.7 Å thick, with its lowest 50% of atoms held and Si outermost. In rev-vdW-DF2 it had the lowest surface energy of 18 endings of 9 low-index faces that aren't polar, each in its smallest cell, at chemical potentials midway between those of the film's equilibria with its two neighbouring solids. In rev-vdW-DF2's tests of this slab with Cl, CO and an adatom, a finer k-mesh than the energies' moved an energy of adsorption by up to 0.02 eV (1.6%), a wider cell (where the site was the same) by 0.01 eV (1.2%), and more held layers by 0.09 eV (7.5%), where the percentages are of those energies' mean size.", "method": "Plane-wave PAW DFT in our DFT code. rev-vdW-DF2 made the structures and vibrations, from starts that learned potentials proposed, and r²SCAN+rVV10, optB88-vdW and RPBE are single points on those structures. optB88-vdW is close kin to rev-vdW-DF2, so their agreement shows little. RPBE has no dispersion, so it binds large fragments too weakly, to the slab and to each other. A star marks what is adsorbed. Energies are electronic, with no zero-point energy unless they say so. PET-MAD ran with D3 dispersion. The slab is Co36Si72, with its lowest 54 atoms held, in a cell of 1.12 nm² by 25 Å, with a dipole correction. Its k-mesh is 2×2 shifted for structures and 3×3 shifted for energies, which are extrapolated from a Gaussian smearing of 0.2 eV. Each energy had a search for lower electronic states. rev-vdW-DF2's also tested for a magnet, and the other methods have spin only where it found one. In a bond or a structure the slab's atoms are marked (s) and the layer's (l), and z is from the slab's highest atom under the layer alone. Atoms count as bonded within 1.22 times the sum of their covalent radii plus 0.1 Å, and hollows of different stacking aren't told apart. Wavenumbers are with the slab held still, so by the reduced mass the stretch of a bond to one of its atoms is too low, by up to about half where that atom is much the lighter. The layer is held still too, so the stretch of a heavy atom's bond to one of its light atoms can be several times too low. The layer's copies are spectators, and whatever the equation names is added to them. Every structure has that same count, which stay whole on the slab but are arranged anew, and its energy is taken against the layer alone, as its own search arranged it, which needn't be the lowest way. What is added can squeeze the spectators into the rest of a small cell, which can cost more than on a wide face at this coverage. Only a metal atom that is added, bare or in a complex, may bond to spectators, and not if one of its ligands is their like. Any other bond to one counts as another species, and so as another step. Whether such a layer would form, or last at a process's temperature, isn't tested here.", "the_layer_alone_in_rev-vdW-DF2": {"copies_by_their_bonds": {"H to 1 Co and 1 Si": 9, "H to 1 Si": 3}}, "known_errors": ["Against 9 binding energies of H, O and small molecules on Ru, Rh and Ir, derived from measurements, the mean absolute error was 0.33 eV (29% of the mean size) in rev-vdW-DF2, 0.49 (43%) in r²SCAN+rVV10, 0.33 (29%) in optB88-vdW and 0.29 (25%) in RPBE. In rev-vdW-DF2, all of them were too strong. RPBE's error is mostly that of NH₃ and two alkanes, which it binds too weakly or not at all. In rev-vdW-DF2, 7 differences between them of over 0.2 eV (0.61 on average) were 25% off, and 100% had the right sign. So rev-vdW-DF2 missed our pass mark (0.2 eV and 25%, with differences under 50% off and 85% right in sign). Trends between faces are barely tested. No measured case had a halogen, a precursor or a large ligand, or was on Mo or a compound.", "In all 26 whole reactions that were checked against tabulated enthalpies (of metal halides, carbonyls and RuO₄), all four methods put the way from the gaseous precursor to the film too far uphill, by a mean 1.6 to 1.9 eV a molecule (47% to 57% of the mean size). Their spread doesn't show this error, and how it's shared among the steps is unknown.", "That check is of clean faces. Among spectators only two values were checked, water's binding among O on Ru and CO's barrier to burning among O on Rh (with 0.44 of a layer, against the measured 0.5), and the mean absolute error was 0.18 eV (20% of the mean size) in rev-vdW-DF2, 0.33 (37%) in r²SCAN+rVV10, 0.18 (21%) in optB88-vdW and 0.27 (30%) in RPBE. These are too few for a pass.", "A lower arrangement may exist. A fragment that is no step's reactant has seldom had such a start.", "Of 161 random states and tops on covered faces, a search twice as long from another seed found one lower by over 0.1 eV for 29 (18%), by 1.12 eV at most, and only a higher one for 25. It found one for 1 of the 2 that had none.", "In 14 random cases with no spin in the narrower cells, VASP's r²SCAN+rVV10 gave the saddles' heights over their two ends within 0.008 eV of this program's on average (1.0% of their mean size), and 0.04 eV at worst."], "search": "The learned potential PET-MAD relaxed 65 starts, and then 32 changes to the lowest. Another learned potential relaxed the lowest again. DFT relaxed 4 of the proposed structures.", "reaction": "Co(solid) + HCl(g) → CoCl* + 0.5 H2(g)", "its_energy_eV": {"covered": {"rev-vdW-DF2": -1.15, "r²SCAN+rVV10": -1.08, "optB88-vdW": -1.13, "RPBE": -0.83, "range": "0.32 eV, 31% of their mean size (0.07 eV without RPBE)", "signs": "agree"}, "clean": {"rev-vdW-DF2": -1.17, "r²SCAN+rVV10": -1.05, "optB88-vdW": -1.18, "RPBE": -0.95}}, "rise_from_the_clean_face_eV": {"rev-vdW-DF2": 0.02, "r²SCAN+rVV10": -0.03, "optB88-vdW": 0.05, "RPBE": 0.11, "range": "0.14 eV, of values near zero (0.08 eV without RPBE)", "signs": "too near zero to tell"}, "in_rev-vdW-DF2": {"bonded": "Co to 3 Co and 4 Si; Cl to 1 Si; Co to a spectator's H (×2)", "bonded_on_the_clean_face": "Co to 3 Co and 4 Si; Cl to 1 Si", "bonds_to_the_slab_Å": {"Co1–Si(s)": [2.27, 2.28, 2.33, 2.45], "Co1–Co(s)": [2.55, 2.61, 2.64], "Cl2–Si(s)": [2.24]}, "own_bonds_Å": {"Co1–Cl2": 2.39}, "bader_charge_e": -0.55, "bader_charges_e": {"Co1": 0.09, "Cl2": -0.63}, "work_function_eV": {"the_layer_alone": 4.57, "with_it": 4.74}, "to_the_nearest_spectators_Å": ["Co1–H(l) 1.58", "Co1–H(l) 1.60", "Co1–H(l) 3.05"], "structure_Å": "Co1 0.00 0.00 0.69; Cl2 -0.02 -1.88 2.17; Si(s) -0.01 -0.18 -1.64; Co(s) -1.88 -1.22 -0.71; Co(s) 1.87 -1.20 -0.69; Co(s) 0.01 2.03 -0.85; Si(s) 1.88 1.00 -0.08; Si(s) -0.01 -2.35 -0.02; Si(s) -1.89 1.00 -0.09; H(l) 1.09 0.83 1.49; H(l) -1.13 0.80 1.47; H(l) -2.60 -1.59 0.71"}, "run_times": ["a search for a fragment's layers with the learned potential PET-MAD (134 atoms): 1,707 s on 16 vCPUs (AMD EPYC).", "anneals by molecular dynamics, and relaxations with a learned potential, and not DFT (120 atoms): 94 s on one shared H100.", "relaxations with a learned potential, and not DFT, 2 runs (120 to 122 atoms): 1 s each on one shared H100.", "rev-vdW-DF2 relaxation of a slab in our DFT code, 8 runs (120 to 122 atoms): 44 to 393 s each on 16 vCPUs (AMD EPYC, Intel Xeon).", "rev-vdW-DF2 single point on a slab in our DFT code, with a search for lower electronic states, 3 runs (120 to 122 atoms): 102 to 964 s each on 16 vCPUs (AMD EPYC, Intel Xeon).", "a search for a fragment's poses with the learned potential PET-MAD (110 atoms): 263 s on 16 vCPUs (AMD EPYC).", "a search for a fragment's poses among spectators with the learned potential PET-MAD (122 atoms): 329 s on 16 vCPUs (Intel Xeon).", "r²SCAN+rVV10 single point on a slab in our DFT code, with a search for lower electronic states, 2 runs (120 to 122 atoms): 171 to 254 s each on 16 vCPUs (AMD EPYC, Intel Xeon).", "optB88-vdW single point on a slab in our DFT code, with a search for lower electronic states, 2 runs (120 to 122 atoms): 42 to 194 s each on 16 vCPUs (AMD EPYC, Intel Xeon).", "RPBE single point on a slab in our DFT code, with a search for lower electronic states, 2 runs (120 to 122 atoms): 42 to 70 s each on 16 vCPUs (AMD EPYC, Intel Xeon).", "rev-vdW-DF2 force constants of an adsorbate by finite differences in our DFT code (122 atoms): 194 s on 16 vCPUs (AMD EPYC)."]}